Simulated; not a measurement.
{"formula": "NaBaScSi2O7", "space_group": "P2_1/m", "property": "infrared spectrum", "method": {"name": "r²SCAN, from the harmonic vibrations at Γ and the Born charges", "program": "dft", "known_error": "In our tests of r²SCAN on 200 measured infrared and Raman lines of 41 crystals, half of the frequencies were within 1.6% and nine in ten within 7%, soft ones worst, but no intensity was compared with a measurement."}, "notes": ["By symmetry, the optical modes are 22Ag + 14Bg, seen in Raman spectra alone; and 13Au + 20Bu, seen in infrared spectra alone.", "Only a few kinds of bond are examined in naming a mode's motion, so it may also stretch others.", "The lines are at their harmonic, transverse frequencies. Stability away from Γ wasn't calculated. Intensities are areas, averaged over directions and for a mole of the formula as it's written. A relative one has the largest as 100, and is null where symmetry forbids the line. Brackets give the direction of the field that is absorbed. Only the main shares of the kinetic energy are given.", "The remaining notes are on the crystal's structure and ground state.", "The gap in r²SCAN is typically 20 to 30% too narrow, by our tests."], "caution": "Some of these results are doubtful; see the notes after them.", "values": {"infrared_active_lines": 33, "strongest_line_cm-1": 967, "its_intensity_km_per_mol": 1228, "total_intensity_km_per_mol": 9683, "highest_polar_longitudinal_frequency_cm-1": 1103, "lines": [{"frequency_cm-1": 40, "symmetry": "Au (∥ b)", "relative_intensity": 5, "raman_active": false, "kinetic_energy": "Na 75%, O 18%"}, {"frequency_cm-1": 43, "symmetry": "Bg", "relative_intensity": null, "raman_active": true, "kinetic_energy": "Na 79%, O 16%"}, {"frequency_cm-1": 56, "symmetry": "Bg", "relative_intensity": null, "raman_active": true, "kinetic_energy": "O 73%", "motion": "turns Si₂O₇ groups"}, {"frequency_cm-1": 80, "symmetry": "Ag", "relative_intensity": null, "raman_active": true, "kinetic_energy": "Ba 95%"}, {"frequency_cm-1": 86, "symmetry": "Au (∥ b)", "relative_intensity": 3, "raman_active": false, "kinetic_energy": "O 77%, Na 15%", "motion": "turns Si₂O₇ groups"}, {"frequency_cm-1": 102, "symmetry": "Bu (⊥ b)", "relative_intensity": 6, "raman_active": false, "kinetic_energy": "Ba 59%, Na 16%, O 16%"}, {"frequency_cm-1": 103, "symmetry": "Ag", "relative_intensity": null, "raman_active": true, "kinetic_energy": "Na 52%, Ba 27%"}, {"frequency_cm-1": 104, "symmetry": "Ag", "relative_intensity": null, "raman_active": true, "kinetic_energy": "Ba 64%, Na 16%"}, {"frequency_cm-1": 113, "symmetry": "Bu (⊥ b)", "relative_intensity": 16, "raman_active": false, "kinetic_energy": "Na 60%, O 19%"}, {"frequency_cm-1": 118, "symmetry": "Bg", "relative_intensity": null, "raman_active": true, "kinetic_energy": "O 66%, Ba 27%", "motion": "turns Si₂O₇ groups"}, {"frequency_cm-1": 125, "symmetry": "Bg", "relative_intensity": null, "raman_active": true, "kinetic_energy": "O 46%, Ba 42%"}, {"frequency_cm-1": 129, "symmetry": "Au (∥ b)", "relative_intensity": 12, "raman_active": false, "kinetic_energy": "Ba 51%, O 37%"}, {"frequency_cm-1": 138, "symmetry": "Ag", "relative_intensity": null, "raman_active": true, "kinetic_energy": "O 43%, Na 35%, Si 15%"}, {"frequency_cm-1": 140, "symmetry": "Bg", "relative_intensity": null, "raman_active": true, "kinetic_energy": "O 48%, Sc 19%, Ba 16%"}, {"frequency_cm-1": 141, "symmetry": "Au (∥ b)", "relative_intensity": 1, "raman_active": false, "kinetic_energy": "O 92%", "motion": "bends Si₂O₇ groups"}, {"frequency_cm-1": 147, "symmetry": "Bu (⊥ b)", "relative_intensity": 0, "raman_active": false, "kinetic_energy": "Ba 53%, Na 24%"}, {"frequency_cm-1": 159, "symmetry": "Ag", "relative_intensity": null, "raman_active": true, "kinetic_energy": "O 41%, Na 25%, Sc 18%"}, {"frequency_cm-1": 176, "symmetry": "Au (∥ b)", "relative_intensity": 0, "raman_active": false, "kinetic_energy": "O 98%", "motion": "bends Si₂O₇ groups"}, {"frequency_cm-1": 177, "symmetry": "Bg", "relative_intensity": null, "raman_active": true, "kinetic_energy": "O 97%", "motion": "bends Si₂O₇ groups"}, {"frequency_cm-1": 180, "symmetry": "Ag", "relative_intensity": null, "raman_active": true, "kinetic_energy": "Na 50%, O 33%"}, {"frequency_cm-1": 186, "symmetry": "Bu (⊥ b)", "relative_intensity": 22, "raman_active": false, "kinetic_energy": "Na 79%, O 16%"}, {"frequency_cm-1": 219, "symmetry": "Ag", "relative_intensity": null, "raman_active": true, "kinetic_energy": "O 41%, Si 28%, Sc 22%"}, {"frequency_cm-1": 234, "symmetry": "Bu (⊥ b)", "relative_intensity": 1, "raman_active": false, "kinetic_energy": "O 74%, Si 19%", "motion": "turns Si₂O₇ groups"}, {"frequency_cm-1": 238, "symmetry": "Au (∥ b)", "relative_intensity": 0, "raman_active": false, "kinetic_energy": "O 84%", "motion": "turns Si₂O₇ groups"}, {"frequency_cm-1": 255, "symmetry": "Bg", "relative_intensity": null, "raman_active": true, "kinetic_energy": "O 93%", "motion": "bends Si₂O₇ groups"}, {"frequency_cm-1": 261, "symmetry": "Bu (⊥ b)", "relative_intensity": 1, "raman_active": false, "kinetic_energy": "O 85%", "motion": "bends Si₂O₇ groups"}, {"frequency_cm-1": 262, "symmetry": "Ag", "relative_intensity": null, "raman_active": true, "kinetic_energy": "Sc 54%, O 38%"}, {"frequency_cm-1": 278, "symmetry": "Bu (⊥ b)", "relative_intensity": 12, "raman_active": false, "kinetic_energy": "O 76%", "motion": "bends Si₂O₇ groups"}, {"frequency_cm-1": 289, "symmetry": "Bg", "relative_intensity": null, "raman_active": true, "kinetic_energy": "Sc 65%, O 34%"}, {"frequency_cm-1": 297, "symmetry": "Ag", "relative_intensity": null, "raman_active": true, "kinetic_energy": "O 68%, Sc 22%", "motion": "bends Si₂O₇ groups"}, {"frequency_cm-1": 303, "symmetry": "Au (∥ b)", "relative_intensity": 55, "raman_active": false, "kinetic_energy": "Sc 50%, O 50%"}, {"frequency_cm-1": 324, "symmetry": "Ag", "relative_intensity": null, "raman_active": true, "kinetic_energy": "O 58%, Sc 26%", "motion": "bends Si₂O₇ groups"}, {"frequency_cm-1": 330, "symmetry": "Bu (⊥ b)", "relative_intensity": 48, "raman_active": false, "kinetic_energy": "Sc 52%, O 43%"}, {"frequency_cm-1": 332, "symmetry": "Au (∥ b)", "relative_intensity": 23, "raman_active": false, "kinetic_energy": "O 80%, Sc 18%", "motion": "bends Si₂O₇ groups"}, {"frequency_cm-1": 337, "symmetry": "Bu (⊥ b)", "relative_intensity": 55, "raman_active": false, "kinetic_energy": "Sc 77%, O 21%", "motion": "stretches Sc–O"}, {"frequency_cm-1": 340, "symmetry": "Ag", "relative_intensity": null, "raman_active": true, "kinetic_energy": "O 86%", "motion": "bends Si₂O₇ groups"}, {"frequency_cm-1": 353, "symmetry": "Bg", "relative_intensity": null, "raman_active": true, "kinetic_energy": "O 89%", "motion": "bends Si₂O₇ groups"}, {"frequency_cm-1": 356, "symmetry": "Ag", "relative_intensity": null, "raman_active": true, "kinetic_energy": "O 69%, Sc 21%", "motion": "bends Si₂O₇ groups"}, {"frequency_cm-1": 364, "symmetry": "Au (∥ b)", "relative_intensity": 3, "raman_active": false, "kinetic_energy": "O 98%", "motion": "bends Si₂O₇ groups"}, {"frequency_cm-1": 380, "symmetry": "Bu (⊥ b)", "relative_intensity": 2, "raman_active": false, "kinetic_energy": "O 88%", "motion": "bends Si₂O₇ groups"}, {"frequency_cm-1": 395, "symmetry": "Bg", "relative_intensity": null, "raman_active": true, "kinetic_energy": "O 96%", "motion": "bends Si₂O₇ groups"}, {"frequency_cm-1": 402, "symmetry": "Bu (⊥ b)", "relative_intensity": 3, "raman_active": false, "kinetic_energy": "O 80%, Si 17%", "motion": "bends Si₂O₇ groups"}, {"frequency_cm-1": 417, "symmetry": "Ag", "relative_intensity": null, "raman_active": true, "kinetic_energy": "O 79%, Si 18%", "motion": "bends Si₂O₇ groups"}, {"frequency_cm-1": 463, "symmetry": "Bu (⊥ b)", "relative_intensity": 39, "raman_active": false, "kinetic_energy": "O 59%, Si 39%", "motion": "bends Si₂O₇ groups"}, {"frequency_cm-1": 471, "symmetry": "Au (∥ b)", "relative_intensity": 0, "raman_active": false, "kinetic_energy": "O 60%, Si 39%", "motion": "bends Si₂O₇ groups"}, {"frequency_cm-1": 472, "symmetry": "Ag", "relative_intensity": null, "raman_active": true, "kinetic_energy": "O 66%, Si 32%", "motion": "bends Si₂O₇ groups"}, {"frequency_cm-1": 485, "symmetry": "Bg", "relative_intensity": null, "raman_active": true, "kinetic_energy": "O 66%, Si 33%", "motion": "bends Si₂O₇ groups"}, {"frequency_cm-1": 488, "symmetry": "Bu (⊥ b)", "relative_intensity": 0, "raman_active": false, "kinetic_energy": "O 64%, Si 35%", "motion": "bends Si₂O₇ groups"}, {"frequency_cm-1": 503, "symmetry": "Ag", "relative_intensity": null, "raman_active": true, "kinetic_energy": "O 65%, Si 22%", "motion": "bends Si₂O₇ groups"}, {"frequency_cm-1": 545, "symmetry": "Au (∥ b)", "relative_intensity": 1, "raman_active": false, "kinetic_energy": "O 61%, Si 32%", "motion": "bends Si₂O₇ groups"}, {"frequency_cm-1": 557, "symmetry": "Bg", "relative_intensity": null, "raman_active": true, "kinetic_energy": "O 62%, Si 27%", "motion": "bends Si₂O₇ groups"}, {"frequency_cm-1": 574, "symmetry": "Bu (⊥ b)", "relative_intensity": 2, "raman_active": false, "kinetic_energy": "O 65%, Si 30%", "motion": "bends Si₂O₇ groups"}, {"frequency_cm-1": 590, "symmetry": "Ag", "relative_intensity": null, "raman_active": true, "kinetic_energy": "O 66%, Si 26%", "motion": "bends Si₂O₇ groups"}, {"frequency_cm-1": 710, "symmetry": "Bu (⊥ b)", "relative_intensity": 13, "raman_active": false, "kinetic_energy": "O 56%, Si 44%", "motion": "stretches Si–O symmetrically"}, {"frequency_cm-1": 733, "symmetry": "Ag", "relative_intensity": null, "raman_active": true, "kinetic_energy": "O 60%, Si 40%", "motion": "stretches Si–O symmetrically"}, {"frequency_cm-1": 851, "symmetry": "Ag", "relative_intensity": null, "raman_active": true, "kinetic_energy": "O 78%, Si 22%", "motion": "stretches Si–O"}, {"frequency_cm-1": 865, "symmetry": "Bu (⊥ b)", "relative_intensity": 64, "raman_active": false, "kinetic_energy": "O 81%, Si 19%", "motion": "stretches Si–O"}, {"frequency_cm-1": 897, "symmetry": "Au (∥ b)", "relative_intensity": 74, "raman_active": false, "kinetic_energy": "O 56%, Si 44%", "motion": "stretches Si–O antisymmetrically"}, {"frequency_cm-1": 897, "symmetry": "Bg", "relative_intensity": null, "raman_active": true, "kinetic_energy": "O 56%, Si 44%", "motion": "stretches Si–O antisymmetrically"}, {"frequency_cm-1": 902, "symmetry": "Bu (⊥ b)", "relative_intensity": 91, "raman_active": false, "kinetic_energy": "O 61%, Si 38%", "motion": "stretches Si–O"}, {"frequency_cm-1": 922, "symmetry": "Ag", "relative_intensity": null, "raman_active": true, "kinetic_energy": "O 66%, Si 33%", "motion": "stretches Si–O antisymmetrically"}, {"frequency_cm-1": 932, "symmetry": "Bu (⊥ b)", "relative_intensity": 27, "raman_active": false, "kinetic_energy": "O 87%", "motion": "stretches Si–O antisymmetrically"}, {"frequency_cm-1": 946, "symmetry": "Ag", "relative_intensity": null, "raman_active": true, "kinetic_energy": "O 66%, Si 33%", "motion": "stretches Si–O"}, {"frequency_cm-1": 957, "symmetry": "Ag", "relative_intensity": null, "raman_active": true, "kinetic_energy": "O 77%, Si 23%", "motion": "stretches Si–O antisymmetrically"}, {"frequency_cm-1": 967, "symmetry": "Au (∥ b)", "relative_intensity": 100, "raman_active": false, "kinetic_energy": "O 60%, Si 40%", "motion": "stretches Si–O antisymmetrically"}, {"frequency_cm-1": 970, "symmetry": "Bg", "relative_intensity": null, "raman_active": true, "kinetic_energy": "O 59%, Si 41%", "motion": "stretches Si–O antisymmetrically"}, {"frequency_cm-1": 983, "symmetry": "Bu (⊥ b)", "relative_intensity": 54, "raman_active": false, "kinetic_energy": "O 72%, Si 28%", "motion": "stretches Si–O"}, {"frequency_cm-1": 1006, "symmetry": "Ag", "relative_intensity": null, "raman_active": true, "kinetic_energy": "O 74%, Si 26%", "motion": "stretches Si–O"}, {"frequency_cm-1": 1048, "symmetry": "Bu (⊥ b)", "relative_intensity": 50, "raman_active": false, "kinetic_energy": "O 69%, Si 31%", "motion": "stretches Si–O antisymmetrically"}]}, "structure": {"cell": {"a": 6.84, "b": 5.637, "c": 8.822, "beta": 109.45}, "sites": [["Na", "2e", 0.2285, 0.25, 0.0042], ["Ba", "2e", 0.206, 0.25, 0.5343], ["Sc", "2e", 0.8001, 0.25, 0.7335], ["Si", "2e", 0.5522, 0.25, 0.3193], ["Si", "2e", 0.8584, 0.25, 0.1562], ["O", "2e", 0.6129, 0.25, 0.1515], ["O", "2e", 0.763, 0.25, 0.4752], ["O", "2e", 0.8645, 0.25, 0.9757], ["O", "4f", 0.036, 0.5092, 0.7489], ["O", "4f", 0.4183, 0.0139, 0.3146]], "relaxed_in": "r²SCAN", "starting_structure": "a measured one from the Crystallography Open Database"}, "ground_state": {"method": "r²SCAN", "program": "dft", "energy_above_hull_meV_per_atom": 0, "magnetic_order": "none"}, "notes_on_the_results": {"notes": ["The second strongest line, at 902 cm⁻¹, is 91% as strong as the strongest, so a small error could make them change places.", "The Born charges, as means over directions and each element's atoms, are 1.16 for Na, 2.64 for Ba, 3.94 for Sc, 3.26 for Si and −2.04 for O. A line's dipole needn't follow from the mean Born charges, since their principal values run from −3.65 to −1.16 for O."]}, "run_times": {"this_property": ["r²SCAN DFPT Γ-point phonons, permittivity and Born charges with their ground state (24 atoms, 36 k-points, further k-points of its own for the field's response): 58 s on 16 vCPUs (AMD EPYC)."]}}